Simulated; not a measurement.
{"formula": "Rb2AgVS4", "space_group": "Fddd", "property": "the gap and the moments in a hybrid functional", "method": {"name": "a hybrid functional, starting from the crystal as relaxed in r²SCAN+rVV10", "program": "dft", "settings": {"hybrid": "r2SCAN0"}, "run_in": "r²SCAN0", "as_run": ["The DFT code calculated the crystal as relaxed in r²SCAN+rVV10, with no atom moved, in r²SCAN0, which has 25% exact exchange at every range, with the rest of exchange and correlation from r²SCAN."], "in_general": "Bands and any moments are made self-consistent in the hybrid from the ground state's magnetic order, with atoms held and without spin–orbit coupling. The less a crystal screens, the more exact exchange it needs. In our tests against 125 nonmagnetic solids' measured gaps, HSE06 was mostly nearer where PBE0 gave under 5 eV, which averaged 0.5 too wide. PBE0 was nearer above. Beyond 6.5 eV both fell short. The DFT code gives the levels and the moments, and our own scripts find the band edges among them."}, "notes": ["The DFT code calculated the crystal as relaxed in r²SCAN+rVV10, with no atom moved, in r²SCAN0, which has 25% exact exchange at every range, with the rest of exchange and correlation from r²SCAN."], "structure": {"origin_choice": 2, "cell": {"a": 5.784, "b": 13.261, "c": 22.892}, "sites": [["Rb", "16g", 0.125, 0.125, 0.4439], ["Ag", "8a", 0.125, 0.125, 0.125], ["V", "8b", 0.125, 0.125, 0.625], ["S", "32h", 0.0796, 0.2773, 0.9309]], "relaxed_in": "r²SCAN+rVV10", "starting_structure": "a measured one from the Crystallography Open Database"}, "values": {"band_gap_by_r²SCAN0_in_eV": 3.25}, "notes_on_the_results": {"notes": ["Band gap (r²SCAN0): 3.25 eV, indirect, from a point near k = (0.49, 0, 0.01) to a point near k = (0, 0.67, 0). The least direct gap is 3.38 eV, at a point near k = (0.49, 0, 0.01). r²SCAN+rVV10's own gap is 1.57 eV, from a point near k = (0.49, 0, 0.01) to Γ, and its least direct gap is 1.68 eV. Here k is in the reciprocal axes of the conventional cell."]}, "run_times": {"this_calculation": ["r²SCAN0 single point with band energies, 2 runs (16 atoms, 30 k-points): 45 s (bands at 1 k-point) and 49 s (bands at 4 k-points) on 16 vCPUs (Intel Xeon)."]}}